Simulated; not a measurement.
{"formula": "Ga2AlCrSe6", "space_group": "C2/c", "property": "lattice thermal conductivity", "of": {"temperature_K": 300}, "method": {"name": "the phonons' Boltzmann equation with three-phonon, four-phonon and isotope scattering but none by spins, and wave-like tunnelling between branches, on forces from r²SCAN", "program": "The DFT code, phono3py 4.13 and FourPhonon 1.3, with our own scripts for the force constants", "known_error": "In our tests near 300 K, some in PBEsol, crystals that were too anharmonic for this method or had imaginary modes came out at 0.3 to 4 times the measured value."}, "notes": ["The crystal is taken as perfectly ordered, and any mixing of its elements on one kind of site, as in a solid solution, would usually lower the conductivity, and greatly if their masses differ widely.", "The forces are those of the antiferromagnetic state that was calculated, at 0 K. Heat that the spins carry is left out, and so is their scattering of phonons. That scattering would lower the lattice's part, above all where the spins are disordered. In our test at 300 K, MnF₂, MnO and MnTe, and NiO and Fe₂O₃ with a U, came out at 0.7 to 1.4 times their measured conductivities, but Cr₂O₃ at 3.4 times.", "An element's sites are numbered in the order in which the structure lists them.", "Wavevectors q are in the reciprocal axes of the conventional cell.", "The remaining notes are on the crystal's structure and ground state.", "r²SCAN can choose the wrong magnetic order, or give one to a crystal that really has none."], "caution": "Some of these results are doubtful; see the notes after them.", "structure": {"cell": {"a": 12.277, "b": 11.283, "c": 6.539, "beta": 100.63}, "sites": [["Ga", "8f", 0.1814, 0.0936, 0.2971], ["Al", "4e", 0, 0.7589, 0.25], ["Cr", "4e", 0, 0.4116, 0.25], ["Se", "8f", 0.1103, 0.4137, 0.6224], ["Se", "8f", 0.1228, 0.2676, 0.1004], ["Se", "8f", 0.1291, 0.091, 0.6302]], "relaxed_in": "r²SCAN", "starting_structure": "a calculated one from the Alexandria database"}, "values": {"conductivity_W_per_m_K": null}, "ground_state": {"method": "r²SCAN", "program": "dft", "energy_above_hull_meV_per_atom": 79, "magnetic_order": "antiferromagnetic"}, "notes_on_the_results": {"notes": ["The conductivity isn't settled, since at 300 K the calculated widths of its phonons are on average 10.2% of their frequencies, and we trust this perturbation theory only up to 8%. Without four-phonon scattering, whose calculated rates are unsure once they are so high, the mean width would be 5.5%. The fitted force constants give no imaginary phonon.", "The solution itself came to 0.72 W/(m K), as a mean over directions. That and the figures below may be far off, and count as no values. In our tests, crystals that were too anharmonic mostly came out at 0.4 to 0.9 times their measured conductivities, but CuI at 4 times. The force constants were fitted to the forces in 36 randomly displaced supercells, with Born charges found by perturbation theory with PBEsol+U, on the crystal as relaxed in that, with a U of 2.8 eV on Cr.", "By direction, the solution came to 0.54 W/(m K) along a, 0.65 along b and 0.95 along c.", "The heat capacity is 1.74 MJ/(m³ K). In displacements as large as classical thermal motion's, the cubic forces are 18% of the harmonic ones. The strongest bonds set that figure, which says little of a loosely held atom. Over all the modes, most of which carry little heat, the phonons' widths are on average 10.2% of their frequencies, and would be 5.5% without four-phonon scattering. Four-phonon collisions make 24% of the scattering of those that carry the heat.", "Half of the heat is carried by phonons below 88 cm⁻¹, and nine tenths below 179, in a spectrum that reaches 320. Half is carried by free paths of over 2.2 nm, in modes that hold 3.5% of the heat capacity. Half is carried by phonons that are faster than 1.5 km/s, and half by those that live longer than 1.8 ps. These medians follow whichever modes still carry the heat, so more scattering can raise them.", "By frequency, in steps of 25 cm⁻¹ from zero, the shares of the heat are 15, 19, 11, 12, 12, 12, 8, 3, 1 and 2%, with 5% above 250. By branch, counted from the lowest at each wavevector, the first 6 carry 5, 12, 12, 9, 4 and 1%, and the other 54 together 58%.", "These are the 8 modes with the largest shares of the heat on this mesh of 350 wavevectors, each with its number of equivalent wavevectors, its frequency, speed and lifetime, and their joint share: branch 2 at q = (0, 0, 1/7), ×2, 21 cm⁻¹, 2.8 km/s, 36 ps, 8.0%; branch 1 at q = (0, 0, 1/7), ×2, 20 cm⁻¹, 2.8 km/s, 8.1 ps, 1.8%; branch 1 at q = (0, 1/5, 0), ×2, 13 cm⁻¹, 2.2 km/s, 15 ps, 1.7%; branch 3 at q = (2/5, 1/5, 1/7), ×4, 36 cm⁻¹, 2.4 km/s, 8.5 ps, 1.4%; branch 1 at q = (0, 1/5, 1/7), ×4, 21 cm⁻¹, 2.0 km/s, 7.9 ps, 1.4%; branch 3 at q = (1/5, 0, 0), ×2, 25 cm⁻¹, 4.5 km/s, 3.1 ps, 1.2%; branch 3 at q = (2/5, 0, 1/7), ×2, 36 cm⁻¹, 2.5 km/s, 12 ps, 1.2%; branch 2 at q = (0, 1/5, 0), ×2, 18 cm⁻¹, 3.0 km/s, 5.3 ps, 1.0%. The modes nearest Γ also stand for the longer waves that the mesh misses, so their shares, and those of the lowest frequencies, depend on the mesh. The four-phonon rates are sampled at random, so the lifetime and share of a mode that is scattered mostly that way can be far off.", "It would be 64% higher without four-phonon scattering, 1% higher with one isotope of each element, and the same by relaxation times, which treat every collision as resisting the flow. The rise without four-phonon scattering is more than those collisions' share suggests, partly since it rests on modes with little other scattering, which are sampled coarsely. Tunnelling between modes gives 42% of it, or 0.30 W/(m K), which is left out of the shares of the heat above. Our own correction for the longest sound waves, which phono3py's mesh samples poorly, gives 5% of the conductivity. In grains of 100 nm, whose walls scatter every phonon, it is 0.68 W/(m K), or 94% as much. That includes 0.30 W/(m K) of tunnelling, which was calculated again with the walls' scattering added to the modes' widths. Of the heat in those grains, tunnelling aside, half is carried below 94 cm⁻¹ and nine tenths below 185, and the lowest three branches carry 23%. With tunnelling, the conductivity within such a grain is 0.52 W/(m K) along a, 0.63 along b and 0.87 along c. Tunnelling isn't calculated again for the mean values without four-phonon scattering and with one isotope of each element, but is held at 0.30 W/(m K).", "By the fitted force constants, the lowest optical mode at Γ is 34 cm⁻¹, with 98% of its kinetic energy on Se (93% on Se3); and the lowest mode of the waves that double the cell, at the zone-boundary point q = (1, 0, 0), is 9 cm⁻¹, with 93% of its kinetic energy on Se (82% on Se3 and 11% on Se2). Under 40 cm⁻¹ the fit can be off by tens of cm⁻¹, and can hide a weak instability. A mode can be low because its atoms are heavy, so these shares needn't show which atom is held most loosely.", "At 300 K its phonons are strongly damped. Heat then also shifts their frequencies, which is left out, and can change the value by a third or more.", "In its harmonic spectrum, by frozen waves, a mode at Γ or on the zone's boundary is too soft, beside the calculation's noise, to be sure of its frequency or that it's real.", "The remaining notes are on the crystal's structure and ground state.", "Without a U, the gap in r²SCAN of a compound with moments on an open d shell can be several times too narrow."]}, "run_times": {"this_property": ["Drawing of randomly displaced supercells: 4 s on 4 vCPUs (Intel Xeon).", "r²SCAN single point, 40 runs (spin-polarised): from 32 s (160 atoms, 1 k-point) to 8.2 min (200 atoms, 3 k-points) on 16 vCPUs, summing to 90 min.", "PBEsol+U single point, 8 runs (40 atoms, spin-polarised): from 10 s (12 k-points) to 72 s (48 k-points) on 16 vCPUs, summing to 3.9 min.", "PBEsol+U search for the lowest filling of the orbitals (40 atoms, 4 k-points, spin-polarised, light settings): 82 s on 4 vCPUs (Intel Xeon).", "PBEsol+U relaxation (40 atoms, 24 k-points, spin-polarised, 6 steps): 56 s on 16 vCPUs (Intel Xeon).", "PBEsol+U single point with band energies, 3 runs (40 atoms, 54 k-points, spin-polarised): from 54 s (bands at 27 k-points) to 65 s (bands at 32 k-points) on 16 vCPUs, summing to 3.0 min.", "PBEsol+U DFPT permittivity and Born charges with their ground state (40 atoms, 54 k-points, 72-point k-mesh for the density and further k-points of its own for the field's response, spin-polarised): 9.7 min on 32 vCPUs (AMD EPYC).", "phono3py and FourPhonon, phonon Boltzmann transport with three-phonon scattering and randomly sampled four-phonon processes, after a fit of force constants to given forces (20 atoms, 350 three-phonon q-points): 5.8 min on 16 vCPUs (Intel Xeon).", "Together these used 33 vCPU-hours."]}}